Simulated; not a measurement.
{"formula": "Sr2CaIrO6", "space_group": "P2_1/c", "property": "orbital make-up of the electronic states", "method": {"name": "r²SCAN, with Löwdin's projections of the states", "program": "our DFT code", "known_error": "In our tests on 61 crystals, our DFT code and VASP agreed within 0.05 eV on a centre and 1 point on a share nine times in ten, but another choice of orbitals often changes a share by 10 to 60% of itself, and typically moves a centre by 0.1 eV, or by 0.3 for an early metal's d and 0.7 for a metal's p."}, "notes": ["Our DFT code projects the states on free atoms' orbitals, made orthogonal by Löwdin's method, and our own script averages over energy, so counts and shares are approximate.", "A shell's centre is the mean energy of the middle 80% of its filled states, over all its element's atoms, and its marks are the means around their 10% and 90% points. Its count includes its share of the bonds, so a formally empty shell has one too.", "What a shell has below the lowest energy that is counted, as in the 2s bands of N, O and F, is left out, so its count can be short.", "Energies are from the valence-band top, and states are counted down to −12 eV. A shell may have gaps between its marks, so its centre is a mean and needn't be a level. Weight in a distant band can pull a mark far out, and the centre too.", "The shares of the highest filled and the lowest empty state are means over any states that are degenerate with them. Those within 0.3 eV can differ, since a flatter band nearby can outweigh that state.", "The rest of the states lies in shells that aren't named, such as most elements' outer s, or in no orbital, as between the atoms. Most metals' empty p shells aren't projected on, so their neighbours' counts and shares take in part of that weight.", "The empty d shells of Sr and Ca are projected on for the shares, and not for the counts.", "The d shells of Sr and Ca are wide enough to take in part of the neighbours' states, so their weight in the filled states can be too high.", "These states are calculated without spin–orbit coupling, which would split Ir 5d.", "The remaining notes are on the crystal's structure and ground state.", "The magnetic orders were compared without spin–orbit coupling, which is strong on Ir, and can change which is lowest.", "r²SCAN can choose the wrong magnetic order, or give one to a crystal that really has none."], "caution": "The crystal's structure or ground state is in some doubt; see the notes after the results.", "values": {"filled_shells": {"Ir 5d": {"electrons_per_atom": 6.0, "centre_eV": -5.07, "lower_mark_eV": -6.2, "upper_mark_eV": -0.3}, "O 2p": {"electrons_per_atom": 5.1, "centre_eV": -2.57, "lower_mark_eV": -5.6, "upper_mark_eV": -0.9}}, "shares_within_0.3_eV_of_the_valence_band_top_percent": {"O 2p": 59, "Ir 5d": 35, "Sr 4d": 3, "Ca 3d": 1, "the rest": 3}, "shares_within_0.3_eV_of_the_conduction_band_bottom_percent": {"Ir 5d": 52, "O 2p": 37, "Ca 3d": 5, "Sr 4d": 4, "the rest": 3}, "shares_of_the_highest_filled_state_percent": {"O 2p": 60, "Ir 5d": 35, "Sr 4d": 3, "Ca 3d": 1, "the rest": 2}, "shares_of_the_lowest_empty_state_percent": {"Ir 5d": 54, "O 2p": 31, "Ca 3d": 7, "Sr 4d": 4, "the rest": 3}}, "structure": {"cell": {"a": 5.751, "b": 5.856, "c": 9.969, "beta": 124.9}, "sites": [["Sr", "4e", 0.2596, 0.0437, 0.7497], ["Ca", "2a", 0, 0, 0], ["Ir", "2d", 0.5, 0, 0.5], ["O", "4e", 0.1931, 0.0232, 0.2716], ["O", "4e", 0.2702, 0.69, 0.0391], ["O", "4e", 0.3585, 0.2313, 0.0445]], "relaxed_in": "r²SCAN", "starting_structure": "a calculated one from the Materials Project"}, "ground_state": {"method": "r²SCAN", "program": "our DFT code", "energy_above_hull_meV_per_atom": 0, "magnetic_order": "antiferromagnetic"}, "notes_on_the_results": {"notes": ["The remaining notes are on the crystal's structure and ground state.", "Without a U, the gap in r²SCAN of a compound with moments on an open d shell can be several times too narrow."]}, "run_times": {"this_property": ["Our DFT code, r²SCAN single point with density of states, 2 runs (20 atoms, 100 k-points, 700-point k-mesh for the density of states, spin-polarised): 2.6 to 2.8 min each on 16 vCPUs (AMD EPYC).", "Of these, the runs added for the analysis of the shells used 41 vCPU-minutes.", "Of these, the runs added for the analysis of the band edges used 45 vCPU-minutes."]}}